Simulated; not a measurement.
{"what": "The passage of one Ni atom through graphene with a divacancy whose 4 rim atoms each carry one H.", "series": ["Metals through graphene with a divacancy whose 4 rim atoms each carry one H (the metal changes)", "Ni through openings in graphene (the opening changes)"], "method": "Plane-wave PAW DFT in our DFT code, with a smooth cutoff about 510 eV, Gaussian smearing of 0.05 eV, a dipole correction and a search for lower electronic states at each minimum and top. Structures, and every value that names no other method, are from r²SCAN+rVV10 on a shifted 2×2 k-mesh, at its own lattice constant. The values of HSE06+rVV10, rev-vdW-DF2, RPBE are single points at those structures, and not their own minima or saddles. HSE06's rVV10 has our DFT code's own fitted damping. RPBE has no dispersion. Each value under energies includes the change that r²SCAN+rVV10 gave on a shifted 4×4 k-mesh. The periodic cell is neutral, with one guest, and the sheet free-standing, with no substrate, metal film or field. Energies are static, with no zero-point or thermal terms, and with collinear spin and no spin–orbit coupling.", "search": "The learned potential PET-MAD-S 1.6 proposed the structures: it dropped the atom on up to ten spots of each face (or of one, where they're alike) and put it at 16 random places in the sheet, all within 2.5 Å of the defect's middle, and relaxed 1 way through, of which 1 had its minima relaxed in DFT. The minima and tops given here were then relaxed in r²SCAN+rVV10, with every atom free and the cell fixed, the tops by a climbing elastic band. The atom was also dropped into the widest channel, and straight over the potential's best landing, in r²SCAN+rVV10 itself. The path is the lowest over all those hops, which may be joined through copies by symmetry. Hops that looked far lower than the highest weren't climbed. No path was tried on which the atom stays behind in place of one of the sheet's, so a lower route may exist.", "lab_check": "The barriers are unchecked, as we found no measured one for a metal's passage through a known opening. Against related measurements, mostly on supported sheets or bulk crystals, r²SCAN+rVV10 missed two of our marks. Taking a top under the free atom's energy plus 0.3 eV as passable, it gave 4 of 5 reported outcomes (3 of them inferred with DFT's help), but not the only one that was blocked, Au at bilayer silica. For K on graphene it gave a binding 46% (0.46 eV) stronger, and a height just over 7% lower, than those on graphite, against marks of 25% and 7%. It met our marks on 6 bond lengths in graphene's holes (1.2% off on average; 4 are EXAFS fits of N-doped carbon powders) and on adatoms' sites and magnetism (5 of 6 right, but not Co's site).", "known_errors": "The search can miss a lower path or minimum. A second one, with other random starts and twice the effort, moved 5 of 58 random cases' barriers by over 0.1 eV: one down by 0.4 eV (53%), and four up by 8 to 14%. Another learned potential led DFT to a barrier over 0.1 eV lower in 2 of 27 (by 4 to 5%), and to such a deeper minimum in 1 of 28 (by 7% of its binding). Cells about twice as large moved 10 barriers by 0.05 eV on average (1.5% of their mean, but 45% of the smallest), and their binding energies by up to 7%, though the cases that depend most on the k-mesh weren't among them. In 4 cases VASP, on the same structures, differed by up to 0.02 eV in the barrier (at most 8%) and up to 0.13 eV in the binding energy (29% of that one).", "definitions": "A minimum counts if the guest has pulled none of the sheet's atoms from its place and lies within 3.3 Å of the defect's axis, or else only where no other was found. A landing is the lowest such one that an atom dropped from that side relaxed into, which can lie within the sheet, or at which the proposed paths stopped at over 0.5 Å from the middle on that side, if the way from there has the same top. A barrier is the path's top over that landing, so it leaves out the energy to get away again afterwards. The binding energy is the free atom's and the empty sheet's, less that of the deepest minimum that counts, which needn't lie on the path. A height is over the sheet's middle plane, as that lies about the atom. The solid metal is fcc Ni.", "empty_sheet": {"cell": "C70H4", "unstrained_lattice_constant_A": 2.455, "faces_are_alike": true, "widest_straight_channel_radius_to_the_nuclei_A": 1.35, "buckling_A": 1.16, "cell_moment_muB": {"r²SCAN+rVV10": 0.0, "HSE06+rVV10": 0.0, "rev-vdW-DF2": 0.0, "RPBE": 0.0}, "work_function_of_the_upper_face_eV": 4.27, "about": "This is the lowest form that was found from starts near the plain cut. One whose atoms have hopped to other sites could be lower.", "largest_move_as_the_opening_relaxed_A": 1.48}, "free_atom_moment_muB": {"r²SCAN+rVV10": 2.0, "HSE06+rVV10": 2.0, "rev-vdW-DF2": 2.0, "RPBE": 2.0}, "outcome": "A trap lies on the path, out of which the atom has to climb about 0.9 eV in r²SCAN+rVV10, more than the barrier from above. In r²SCAN+rVV10 the opening holds the atom 1.1 eV more tightly than the perfect sheet does, so getting away costs more than passing.", "energies": {"barrier_from_above_eV": {"r²SCAN+rVV10": 0.32, "HSE06+rVV10": 0.45, "rev-vdW-DF2": 0.33, "RPBE": 0.34}, "binding_energy_eV": {"r²SCAN+rVV10": 2.25, "HSE06+rVV10": 1.33, "rev-vdW-DF2": 2.33, "RPBE": 1.44}, "top_over_the_free_atom_eV": {"r²SCAN+rVV10": -1.34, "HSE06+rVV10": -0.49, "rev-vdW-DF2": -1.58, "RPBE": -0.81}, "top_over_the_deepest_minimum_eV": {"r²SCAN+rVV10": 0.91, "HSE06+rVV10": 0.84, "rev-vdW-DF2": 0.74, "RPBE": 0.63}, "deepest_minimum_over_the_solid_metal_eV": {"r²SCAN+rVV10": 2.6}, "top_over_the_solid_metal_eV": {"r²SCAN+rVV10": 3.51}, "deepest_minimum_over_an_adatom_on_the_perfect_sheet_eV": {"r²SCAN+rVV10": -1.05, "HSE06+rVV10": -0.76, "rev-vdW-DF2": -0.82, "RPBE": -0.69}, "top_over_an_adatom_on_the_perfect_sheet_eV": {"r²SCAN+rVV10": -0.15, "HSE06+rVV10": 0.08, "rev-vdW-DF2": -0.07, "RPBE": -0.06}}, "agreement": {"barrier_from_above": "The 4 functionals span 0.13 eV (41% of r²SCAN+rVV10's value), and agree on the sign.", "binding_energy": "The 4 functionals span 1.00 eV (44% of r²SCAN+rVV10's value), and agree on the sign.", "top_over_the_free_atom": "The 4 functionals span 1.09 eV (81% of r²SCAN+rVV10's value), and agree on the sign."}, "landing_from_above": {"height_A": 1.19, "nearest_neighbours_A": {"C": [1.97, 1.97, 2.05, 2.05]}, "guest_hirshfeld_moment_muB": 0.0, "guest_bader_charge_e": 0.49, "largest_move_of_a_sheet_atom_A": 0.26, "cell_moment_muB": {"r²SCAN+rVV10": 0.0, "HSE06+rVV10": 0.0, "rev-vdW-DF2": 0.0, "RPBE": 0.0}, "work_function_of_the_upper_face_eV": 3.94}, "deepest_minimum": {"height_A": -0.26, "nearest_neighbours_A": {"H": [1.64, 1.66], "C": [1.92, 1.94, 1.96, 2.05]}, "guest_hirshfeld_moment_muB": 0.0, "guest_bader_charge_e": 0.59, "largest_move_of_a_sheet_atom_A": 2.36, "cell_moment_muB": {"r²SCAN+rVV10": 0.0, "HSE06+rVV10": 0.0, "rev-vdW-DF2": 0.0, "RPBE": 0.0}, "work_function_of_the_upper_face_eV": 4.26}, "top_of_the_path": {"height_A": 0.9, "nearest_neighbours_A": {"H": [1.64], "C": [1.88, 2.03]}, "guest_hirshfeld_moment_muB": 0.0, "guest_bader_charge_e": 0.5, "largest_move_of_a_sheet_atom_A": 0.97, "cell_moment_muB": {"r²SCAN+rVV10": 0.0, "HSE06+rVV10": 0.0, "rev-vdW-DF2": 0.0, "RPBE": 0.0}, "work_function_of_the_upper_face_eV": 4.12, "energy_of_bending_the_sheet_alone_eV": 1.58}, "path": {"about": "From above to below, in r²SCAN+rVV10, without the finer mesh. Energies count from the landing from above, and the images' include the smearing's entropy.", "steps": [{"minimum_eV": 0.0, "height_A": 1.19, "nearest_neighbours_A": {"C": [1.97, 1.97, 2.05, 2.05]}}, {"hop": "climbed", "top_eV": 0.3, "images_height_A": [1.19, 1.1, 0.75, 0.24, -0.26], "images_eV": [0.0, 0.08, 0.3, -0.26, -0.6], "images_cell_moment_muB": [0, 0, 0, 0, 0]}, {"minimum_eV": -0.6, "height_A": -0.26, "nearest_neighbours_A": {"H": [1.64, 1.66], "C": [1.92, 1.94, 1.96, 2.05]}}, {"hop": "climbed", "top_eV": 0.32, "images_height_A": [-0.26, 0.18, 0.9, 0.32, 0.15], "images_eV": [-0.6, -0.27, 0.32, -0.05, -0.41], "images_cell_moment_muB": [0, 0, 0, 0, 0]}, {"minimum_eV": -0.41, "height_A": 0.15, "nearest_neighbours_A": {"H": [1.65, 1.65], "C": [1.93, 1.93, 2.02, 2.02]}}, {"hop": "climbed", "top_eV": 0.32, "images_height_A": [0.15, -1.04, -0.9, -0.28, 0.26], "images_eV": [-0.41, 0.08, 0.32, -0.2, -0.6], "images_cell_moment_muB": [0, 0, 0, 0, 0]}, {"minimum_eV": -0.6, "height_A": 0.26, "nearest_neighbours_A": {"H": [1.64, 1.66], "C": [1.92, 1.94, 1.96, 2.05]}}, {"hop": "a copy of another by symmetry", "top_eV": 0.3, "images_height_A": [0.26, -0.24, -0.75, -1.1, -1.19], "images_eV": [-0.6, -0.26, 0.3, 0.08, 0.0], "images_cell_moment_muB": [0, 0, 0, 0, 0]}, {"minimum_eV": 0.0, "height_A": -1.19, "nearest_neighbours_A": {"C": [1.97, 1.97, 2.05, 2.05]}}], "crosses_this_far_from_the_axis_A": 0.1}, "structures": {"about": "Cartesian positions in Å, from r²SCAN+rVV10, of the guest and of 24 of the sheet's atoms about its way.", "cell": [[14.728, 0.0, 0.0], [-7.364, 12.755, 0.0], [0.0, 0.0, 14.0]], "empty": ["C -1.83 2.49 0.25", "C -0.61 1.87 0.58", "C 1.84 -3.91 -0.16", "C 0.61 -1.87 -0.58", "C 1.83 -2.49 -0.25", "C 1.92 0.40 0.58", "C 3.07 -0.34 0.25", "C 0.61 2.52 0.52", "C 1.87 1.79 0.52", "C 0.62 3.92 0.30", "C 3.05 -1.76 0.00", "C 4.30 0.36 0.16", "C 3.08 2.50 0.30", "C -3.08 -2.50 -0.30", "C -3.07 0.34 -0.25", "C -1.92 -0.40 -0.58", "C -3.05 1.76 0.00", "C -0.62 -3.92 -0.30", "C -1.87 -1.79 -0.52", "C -0.61 -2.52 -0.52", "H -1.04 0.14 -0.86", "H -0.64 0.83 0.86", "H 1.04 -0.14 0.86", "H 0.64 -0.83 -0.86"], "landing_from_above": ["Ni -0.69 -1.20 0.84", "C -1.83 2.49 0.26", "C -0.61 1.88 0.57", "C 1.84 -3.90 -0.15", "C 0.62 -1.84 -0.60", "C 1.84 -2.48 -0.23", "C 1.93 0.41 0.57", "C 3.07 -0.34 0.26", "C 0.61 2.52 0.53", "C 1.88 1.79 0.53", "C 0.62 3.92 0.31", "C 3.05 -1.76 0.02", "C 4.31 0.36 0.19", "C 3.09 2.50 0.31", "C -3.10 -2.51 -0.35", "C -3.07 0.35 -0.22", "C -1.90 -0.38 -0.60", "C -3.05 1.76 0.03", "C -0.62 -3.94 -0.35", "C -1.89 -1.80 -0.61", "C -0.62 -2.54 -0.61", "H -1.12 0.18 -1.11", "H -0.64 0.82 0.81", "H 1.03 -0.14 0.81", "H 0.71 -0.88 -1.11"], "deepest_minimum": ["Ni 0.07 0.01 -0.45", "C -1.80 2.48 -0.16", "C -0.48 1.86 -0.29", "C 1.82 -3.91 -0.09", "C 0.57 -1.88 -0.59", "C 1.81 -2.50 -0.24", "C 1.80 0.41 0.28", "C 3.03 -0.34 0.09", "C 0.66 2.56 0.21", "C 1.86 1.85 0.31", "C 0.63 3.95 0.35", "C 3.03 -1.76 -0.07", "C 4.27 0.36 0.12", "C 3.09 2.52 0.33", "C -3.10 -2.53 -0.19", "C -3.07 0.32 -0.37", "C -1.92 -0.47 -0.62", "C -3.03 1.76 -0.26", "C -0.64 -3.95 -0.18", "C -1.90 -1.87 -0.48", "C -0.66 -2.58 -0.48", "H -1.25 -0.09 -1.45", "H -0.24 1.53 -1.35", "H 1.14 -0.01 1.09", "H 0.71 -1.12 -1.46"], "top_of_the_path": ["Ni 0.09 -0.67 0.59", "C -1.83 2.50 0.02", "C -0.58 1.89 0.16", "C 1.84 -3.91 -0.13", "C 0.65 -1.87 -0.74", "C 1.85 -2.51 -0.29", "C 1.84 0.35 0.55", "C 3.04 -0.36 0.19", "C 0.62 2.53 0.39", "C 1.84 1.78 0.44", "C 0.62 3.94 0.36", "C 3.05 -1.77 -0.04", "C 4.27 0.36 0.13", "C 3.06 2.48 0.28", "C -3.08 -2.49 -0.23", "C -3.09 0.35 -0.43", "C -1.97 -0.42 -0.80", "C -3.05 1.77 -0.22", "C -0.62 -3.91 -0.24", "C -1.88 -1.80 -0.58", "C -0.62 -2.53 -0.57", "H -1.18 0.06 -1.36", "H -0.49 0.86 -0.09", "H 1.32 -0.10 1.50", "H 0.76 -1.07 -1.48"]}, "run_times": ["relaxation with r²SCAN+rVV10 in our DFT code (2 atoms): 4 s on 8 vCPUs (AMD EPYC).", "starting structures, relaxed by the learned potential PET-MAD-S 1.6 (74 atoms): 76 s on 4 vCPUs (AMD EPYC).", "r²SCAN+rVV10 relaxations in our DFT code, with searches for lower electronic states, 18 runs (74 to 75 atoms): 94 to 1,798 s each on 16 vCPUs (AMD EPYC, Intel Xeon).", "a search for resting places and paths, by the learned potential PET-MAD-S 1.6 (75 atoms): 562 s on 8 vCPUs (AMD EPYC).", "r²SCAN+rVV10 climbing elastic band in our DFT code, with a search for lower electronic states at its top, 3 runs (75 atoms): 591 to 873 s each on 16 vCPUs (AMD EPYC, Intel Xeon).", "single points in our DFT code, with searches for lower electronic states, by r²SCAN+rVV10, rev-vdW-DF2, RPBE, 5 runs (1 to 75 atoms): 134 to 772 s each on 16 vCPUs (AMD EPYC).", "HSE06+rVV10 single point in our DFT code, started from r²SCAN+rVV10's, with searches for lower electronic states, 5 runs (1 to 75 atoms): 33 to 56 s each on one H200.", "single points in our DFT code, with searches for lower electronic states, by r²SCAN+rVV10 (74 atoms): 145 s on 16 vCPUs (AMD EPYC).", "r²SCAN+rVV10 relaxation of the solid metal in our DFT code (1 atoms): 9 s on 8 vCPUs (AMD EPYC)."]}